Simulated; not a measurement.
{"title": "H(g) + F* → HF(g), at a surface C atom on otherwise H-covered diamond(001)-2×1", "sort": "abstraction by a radical", "process": "epitaxy on diamond from the vapour, or its doping, pretreatment or contamination", "equation": "H(g) + F* → HF(g)", "surface": "H-covered diamond(001)-2×1: rows of dimers, eight to a cell. Each dangling bond bears H, except at the reacting site. The site is the two atoms of one dimer (C and C), of which the first bears F and the second H. The step takes place at the first of those two atoms. In the equation, * marks a group on the surface.", "molecules": ["atomic hydrogen"], "series": [{"series": "abstraction by a radical, as the reaction changes (crystal: diamond; face: (001)-2×1; cover of the other sites: H; other atom's group: H; at a surface C atom)", "what_changes": "the reaction", "here": "H(g) + F* → HF(g)"}, {"series": "abstraction by a radical, as the crystal changes (reaction: H(g) + F* → HF(g); face: (001)-2×1; cover of the other sites: H; other atom's group: H)", "what_changes": "the crystal", "here": "diamond, at a surface C atom"}, {"series": "abstraction by a radical, as the face changes (reaction: H(g) + F* → HF(g); crystal: diamond; cover of the other sites: H; other atom's group: H; at a surface C atom)", "what_changes": "the face", "here": "(001)-2×1"}], "method": {"slab": "The slab has 7 atomic layers, and was built at the bulk's r²SCAN+rVV10 lattice constants. Its lowest two layers are held, as is the underside's ending of H on dimers. The top's reconstruction and cover were chosen, and weren't tested against others. For this record DFT relaxed all but the 48 held atoms of the slab's 144 (C₁₁₂H₃₁F), in a periodic cell of 10.06 by 10.06 Å at 90° (1.01 nm²) that is 22.5 Å high.", "dft": "Plane-wave PAW DFT in our DFT code, with a cutoff of 570 eV (around which the plane waves fade out), a 2×2 mesh of k-points shifted from Γ by 0.5 and 0.5 of a step, Gaussian smearing of 0.02 eV and a dipole correction. Each gas is one molecule in a box, at the same cutoff. Structures were converged on r²SCAN+rVV10's own forces, to 0.03 eV/Å unless a doubt says otherwise, by our optimiser, in which a learned potential only chooses the next point. Each energy is then a single point with a search for lower electronic states, magnetic ones included. The values in HSE06-D3(BJ), rev-vdW-DF2, RPBE and ωB97M-V are such single points on r²SCAN+rVV10's structures, and not those methods' own minima or saddles. RPBE has no dispersion term, so can put a state that dispersion binds, as it does a large adsorbed molecule, far too high.", "search": "The radical was set down by rule at the most open site, and the path was sought in DFT from there. That came after searches with a learned potential had given no path. Each saddle has a negative curvature in DFT, and was followed down on both sides. Another path, or another reaction altogether, may exist.", "clusters": "A value “on a cluster” is the slab's in ωB97M-V, plus the named method's less ωB97M-V's on C4H10F, which is cut from each structure around the reacting atoms, with H on its 8 cut bonds. A gas is its own cluster. Those runs are our DFT code's, all-electron and scalar-relativistic, with the functionals in x2c-TZVPPall with added diffuse functions, and with no counterpoise correction. CCSD(T) is on restricted Hartree–Fock orbitals, with a frozen core and frozen natural orbitals, in x2c-TZVPPall, and MP2 adds the step to x2c-QZVPPall with diffuse functions, without extrapolating. Whatever the cluster leaves out, such as most of a molecule's binding by dispersion, stays the hybrid's. As a test of the cut, the change from r²SCAN+rVV10 to ωB97M-V in the barrier differs by 0.07 eV between cluster and slab, or 7% of that value.", "zero_point_terms": "They are harmonic, from the vibrations of 7 atoms at and around the reacting bonds, with all the others held. Each is for r²SCAN+rVV10's own states, and needn't suit a method whose value is between others.", "warnings": "The optimiser's points go through the program's interface for dynamics, which can warn of a trajectory's energy whenever the search jumps to an unrelated structure. A real change of electronic state at a given structure shows against its single point, and is then listed as a doubt."}, "known_errors": ["This sort of step missed our check against measurements. Against 3 measured activation energies for an H atom to take hydrogen from silicon or diamond, with zero-point terms added and the lowest of our mechanisms for each, r²SCAN+rVV10 was off by 0.15 eV on average (131% of their mean size), and too low in each. Most of that error is diamond's, as silicon has almost no barrier.", "On our structures, mostly of non-metals, VASP's single points repeated 133 of r²SCAN+rVV10's barriers to 0.008 eV on average (1% of their mean size), and 159 reaction energies to 0.012 eV (1%). A finer k-mesh moved such values by under 0.01 eV on average (under 1%), and by 0.17 eV at most.", "Energies are electronic ones, extrapolated to no smearing, with no zero-point, thermal or entropy terms and no spin–orbit coupling. They hold for this slab and coverage, and the slab's size wasn't varied for this case."], "reacting_bonds": {"site_and_mechanism": "the radical bonds to the F atom", "bonds_to_form": ["H145–F143"], "bonds_to_break": ["C6–F143"]}, "outcome": "One saddle was found on the path.", "values": [{"quantity": "barrier", "definition": "The energy of the saddle less that of the path's start. That minimum lies above the reactants apart in ωB97M-V, so there the rise from the gas is larger.", "eV": {"r²SCAN+rVV10": 0.87, "CCSD(T) on a cluster": 1.28, "HSE06-D3(BJ)": 1.09, "rev-vdW-DF2": 0.72, "RPBE": 0.76, "ωB97M-V": 1.18}, "agreement": "The slab's 4 methods with dispersion span 0.46 eV, or 53% of r²SCAN+rVV10's value.", "zero_point_term_to_add_eV": {"r²SCAN+rVV10": -0.01}}, {"quantity": "saddle's energy from the gas", "definition": "The energy of the saddle less that of the reactants apart. It's negative where the saddle lies below the gas's level.", "eV": {"r²SCAN+rVV10": 0.8, "CCSD(T) on a cluster": 1.28, "HSE06-D3(BJ)": 1.07, "rev-vdW-DF2": 0.65, "RPBE": 0.83, "ωB97M-V": 1.22}, "agreement": "The slab's 4 methods with dispersion agree on the sign, and span 0.57 eV, or 71% of r²SCAN+rVV10's value. RPBE, without dispersion, has the same sign as r²SCAN+rVV10.", "zero_point_term_to_add_eV": {"r²SCAN+rVV10": 0.01}}, {"quantity": "reverse barrier", "definition": "The energy of the saddle less that of the path's end.", "eV": {"r²SCAN+rVV10": 2.03, "CCSD(T) on a cluster": 2.33, "HSE06-D3(BJ)": 2.22, "rev-vdW-DF2": 1.9, "RPBE": 2.08, "ωB97M-V": 2.2}, "agreement": "The slab's 4 methods with dispersion span 0.32 eV, or 16% of r²SCAN+rVV10's value.", "zero_point_term_to_add_eV": {"r²SCAN+rVV10": -0.18}}, {"quantity": "largest rise", "definition": "Each method's own largest rise from one state to a later one, between the reactants and the products, among the states that it calculated. In r²SCAN+rVV10 it's from the path's start to the saddle.", "eV": {"r²SCAN+rVV10": 0.87, "CCSD(T) on a cluster": 1.28, "HSE06-D3(BJ)": 1.09, "rev-vdW-DF2": 0.72, "RPBE": 0.83, "ωB97M-V": 1.22}, "agreement": "The slab's 4 methods with dispersion span 0.50 eV, or 57% of r²SCAN+rVV10's value.", "zero_point_term_to_add_eV": {"r²SCAN+rVV10": -0.01}}, {"quantity": "adsorption energy", "definition": "The energy of the path's start less that of the reactants apart. It's negative where the gas binds, before it reacts. That state is only where the aimed path led.", "eV": {"r²SCAN+rVV10": -0.07, "CCSD(T) on a cluster": 0.01, "HSE06-D3(BJ)": -0.02, "rev-vdW-DF2": -0.07, "RPBE": 0.07, "ωB97M-V": 0.04}, "agreement": "The slab's 4 methods with dispersion disagree on the sign, and span 0.11 eV. RPBE, without dispersion, has the opposite sign to r²SCAN+rVV10.", "zero_point_term_to_add_eV": {"r²SCAN+rVV10": 0.02}}, {"quantity": "reaction energy", "definition": "The energy of the products apart less that of the reactants apart. It's negative where the step releases energy. The surface after was relaxed from this path's end, and may not be in its lowest form.", "eV": {"r²SCAN+rVV10": -0.73, "CCSD(T) on a cluster": -0.69, "HSE06-D3(BJ)": -0.71, "rev-vdW-DF2": -0.75, "RPBE": -0.97, "ωB97M-V": -0.58}, "agreement": "The slab's 4 methods with dispersion agree on the sign, and span 0.17 eV, or 23% of r²SCAN+rVV10's value. RPBE, without dispersion, has the same sign as r²SCAN+rVV10.", "zero_point_term_to_add_eV": {"r²SCAN+rVV10": 0.15}}, {"quantity": "reaction energy before anything leaves", "definition": "The energy of the path's end less that of the reactants apart.", "eV": {"r²SCAN+rVV10": -1.23, "CCSD(T) on a cluster": -1.05, "HSE06-D3(BJ)": -1.14, "rev-vdW-DF2": -1.25, "RPBE": -1.25, "ωB97M-V": -0.98}, "agreement": "The slab's 4 methods with dispersion agree on the sign, and span 0.27 eV, or 22% of r²SCAN+rVV10's value. RPBE, without dispersion, has the same sign as r²SCAN+rVV10.", "zero_point_term_to_add_eV": {"r²SCAN+rVV10": 0.2}}, {"quantity": "desorption energy of what leaves", "definition": "The energy of the products apart less that of the path's end. It includes the surface's relaxation afterwards, and no barrier to it was searched for.", "eV": {"r²SCAN+rVV10": 0.49, "CCSD(T) on a cluster": 0.36, "HSE06-D3(BJ)": 0.44, "rev-vdW-DF2": 0.5, "RPBE": 0.28, "ωB97M-V": 0.41}, "agreement": "The slab's 4 methods with dispersion agree on the sign, and span 0.09 eV, or 18% of r²SCAN+rVV10's value. RPBE, without dispersion, has the same sign as r²SCAN+rVV10.", "zero_point_term_to_add_eV": {"r²SCAN+rVV10": -0.04}}], "rate_constants": {"about": "log₁₀ of rates in s⁻¹ over one saddle at one site, by harmonic transition-state theory. Each takes its method's energies, and r²SCAN+rVV10's quantum vibrations of the atoms that the zero-point terms cover, with those under 50 cm⁻¹ raised to that. The spread is that of the methods with dispersion. It isn't the whole error, since tunnelling, other paths, anharmonic motion and the other atoms' entropy are left out. None is given where a barrier is too low for the theory, or from a molecule that the method binds by under 3kT. They haven't been checked against measurements, and aren't rates of growth or etching.", "tables": [{"of": "From the gas over the saddle. It's for a free site and an ideal gas at 1 Torr, and holds while adsorbed molecules mostly desorb again. None is given where they would mostly fill the site.", "rates": [{"celsius": 700, "log10_per_second": {"r²SCAN+rVV10": 1.5, "CCSD(T) on a cluster": -1.0, "HSE06-D3(BJ)": 0.1, "rev-vdW-DF2": 2.3, "RPBE": 1.4, "ωB97M-V": -0.6}, "spread_in_decades": 3.3}, {"celsius": 900, "log10_per_second": {"r²SCAN+rVV10": 2.3, "CCSD(T) on a cluster": 0.2, "HSE06-D3(BJ)": 1.1, "rev-vdW-DF2": 2.9, "RPBE": 2.2, "ωB97M-V": 0.5}, "spread_in_decades": 2.7}, {"celsius": 1100, "log10_per_second": {"r²SCAN+rVV10": 2.8, "CCSD(T) on a cluster": 1.0, "HSE06-D3(BJ)": 1.8, "rev-vdW-DF2": 3.4, "RPBE": 2.7, "ωB97M-V": 1.3}, "spread_in_decades": 2.4}]}, {"of": "Backwards from the path's end over the saddle. The molecule can desorb instead, so this doesn't rank gases by how readily they react.", "rates": [{"celsius": 700, "log10_per_second": {"r²SCAN+rVV10": 2.8, "CCSD(T) on a cluster": 1.3, "HSE06-D3(BJ)": 1.8, "rev-vdW-DF2": 3.5, "RPBE": null, "ωB97M-V": 1.9}, "spread_in_decades": 2.2}, {"celsius": 900, "log10_per_second": {"r²SCAN+rVV10": 4.5, "CCSD(T) on a cluster": 3.2, "HSE06-D3(BJ)": 3.7, "rev-vdW-DF2": 5.1, "RPBE": null, "ωB97M-V": 3.8}, "spread_in_decades": 1.9}, {"celsius": 1100, "log10_per_second": {"r²SCAN+rVV10": 5.7, "CCSD(T) on a cluster": null, "HSE06-D3(BJ)": 5.0, "rev-vdW-DF2": 6.2, "RPBE": null, "ωB97M-V": 5.1}}]}]}, "states": {"about": "All of these are r²SCAN+rVV10's, unless a key names another method. An atom's number is its place in the cell, and a bonded neighbour is any atom within about 1.3 times the sum of the covalent radii, which at a saddle can be a mere contact. Energies count from the surface before the step, with any arriving gas far away. An imaginary wavenumber is from DFT's curvature along a direction that the optimiser's model gave, so its size is a lower limit. Stiff vibrations are the harmonic ones above 1300 cm⁻¹, of the atoms around the reacting bonds alone. Atoms' moments are Hirshfeld's. A slab's gap and edges are those of the whole thin slab at its k-points, surface states and underside included, so they aren't the material's own. Those points omit Γ, so they can overstate even the slab's gap, and serve only to compare states. Where a molecule has no bound empty level, its LUMO is a state of its box. The dipole is the whole cell's, and is positive where its positive end is on top.", "in_order": [{"state": "the surface before the step", "is": "a minimum", "lengths_Å": {"C6–F143": 1.4}, "stiff_vibrations_per_cm": [3040], "bonded_neighbours_Å": {"C6": "F143 1.40, C26 1.54, C22 1.54, C7 1.61", "F143": "C6 1.40"}, "bader_charges_e": {"C6": 0.53, "F143": -0.69}, "gap_eV": {"r²SCAN+rVV10": 4.56, "HSE06-D3(BJ)": 4.92}, "band_edges_from_the_vacuum_eV": {"r²SCAN+rVV10": {"highest_filled": -4.99, "lowest_empty": -0.42}, "HSE06-D3(BJ)": {"highest_filled": -5.46, "lowest_empty": -0.55}}, "dipole_e_Å": -0.07}, {"state": "the arriving gas", "is": "an atom of H", "bonded_neighbours_Å": {"H145": "none"}, "bader_charges_e": {"H145": 0.0}, "moments_muB": {"molecule": 1.0, "H145": 1.0}}, {"state": "the path's start", "is": "a minimum", "energy_eV": -0.07, "lengths_Å": {"H145–F143": 2.58, "C6–F143": 1.4}, "stiff_vibrations_per_cm": [3042], "bonded_neighbours_Å": {"C6": "F143 1.40, C22 1.54, C26 1.54, C7 1.61", "F143": "C6 1.40", "H145": "none"}, "bader_charges_e": {"C6": 0.52, "F143": -0.69, "H145": 0.0}, "moments_muB": {"cell": 1.0, "H145": 0.88}, "gap_eV": {"r²SCAN+rVV10": 2.33, "HSE06-D3(BJ)": 4.09}, "dipole_e_Å": -0.1}, {"state": "the saddle", "is": "a saddle", "energy_eV": 0.8, "lengths_Å": {"H145–F143": 1.27, "C6–F143": 1.72}, "angles_deg": {"C6–F143–H145": 179}, "imaginary_wavenumber_per_cm": 1190, "stiff_vibrations_per_cm": [3055], "bonded_neighbours_Å": {"C6": "C26 1.51, C22 1.51, C7 1.59, F143 1.72", "F143": "H145 1.27, C6 1.72", "H145": "F143 1.27"}, "bader_charges_e": {"C6": 0.17, "F143": -0.6, "H145": 0.16}, "moments_muB": {"cell": 1.0, "H145": 0.54, "C6": 0.23}, "gap_eV": {"r²SCAN+rVV10": 2.57, "HSE06-D3(BJ)": 2.97}, "dipole_e_Å": -0.24}, {"state": "the path's end", "is": "a minimum", "energy_eV": -1.23, "lengths_Å": {"H145–F143": 0.96, "C6–F143": 2.72}, "stiff_vibrations_per_cm": [3034, 3147], "bonded_neighbours_Å": {"C6": "C26 1.51, C22 1.51, C7 1.59", "F143": "H145 0.96", "H145": "F143 0.96"}, "bader_charges_e": {"C6": -0.14, "F143": -0.74, "H145": 0.65}, "moments_muB": {"cell": 1.0, "C6": 0.51}, "gap_eV": {"r²SCAN+rVV10": 1.96, "HSE06-D3(BJ)": 2.72}, "dipole_e_Å": -0.33}, {"state": "the surface after the step", "is": "a minimum", "stiff_vibrations_per_cm": [3023], "bonded_neighbours_Å": {"C6": "C22 1.51, C26 1.51, C7 1.59"}, "bader_charges_e": {"C6": -0.09}, "moments_muB": {"cell": 1.0, "C6": 0.65}, "gap_eV": {"r²SCAN+rVV10": 2.67, "HSE06-D3(BJ)": 3.39}, "band_edges_from_the_vacuum_eV": {"r²SCAN+rVV10": {"highest_filled": -4.4, "lowest_empty": -1.73}, "HSE06-D3(BJ)": {"highest_filled": -4.83, "lowest_empty": -1.44}}, "dipole_e_Å": 0.03}, {"state": "the leaving gas", "is": "a molecule of HF", "lengths_Å": {"H145–F143": 0.92}, "stiff_vibrations_per_cm": [4094], "bonded_neighbours_Å": {"F143": "H145 0.92", "H145": "F143 0.92"}, "bader_charges_e": {"F143": -0.72, "H145": 0.72}, "homo_lumo_gap_eV": {"r²SCAN+rVV10": 9.74, "HSE06-D3(BJ)": 10.74}}]}, "structures": {"about": "Positions in Å of the reacting groups and the atoms that hold them, with the vacuum along +z. The slab is periodic in its plane, so two bonded atoms may be printed a cell apart. The minima and saddles are r²SCAN+rVV10's.", "the path's start": "C6 4.23 3.77 12.15; C7 5.85 3.77 12.17; C22 3.86 2.50 11.38; C26 3.86 5.05 11.38; F143 3.71 3.77 13.45; H145 2.07 5.04 14.98", "the saddle": "C6 4.25 3.77 12.09; C7 5.84 3.77 12.17; C22 3.85 2.50 11.39; C26 3.85 5.05 11.39; F143 3.62 3.77 13.69; H145 3.14 3.78 14.87", "the path's end": "C6 4.25 3.77 12.09; C7 5.84 3.77 12.18; C22 3.85 2.50 11.39; C26 3.85 5.05 11.39; F143 3.32 3.70 14.64; H145 3.64 3.74 13.74"}, "run_times": ["relaxations with the learned potential PET-MAD and D3(BJ) (144 atoms): 72 s on 8 vCPUs (AMD EPYC).", "search for the step's paths with the learned potential PET-MAD and D3(BJ), 2 runs (145 atoms): 3,681 to 7,028 s each on 16 vCPUs (AMD EPYC, Intel Xeon).", "search for the lowest product with the learned potential PET-MAD and D3(BJ), 2 runs (145 atoms): 134 to 159 s each on 16 vCPUs (AMD EPYC).", "r²SCAN+rVV10 relaxation in our DFT code, with the learned potential PET-MAD choosing the steps, 4 runs (143 to 144 atoms): 36 to 296 s each on 16 vCPUs (AMD EPYC, Intel Xeon).", "r²SCAN+rVV10 single point in our DFT code, with a search for lower electronic states, 7 runs (143 to 145 atoms): 101 to 482 s each on 16 vCPUs (AMD EPYC 9755, Intel Xeon).", "r²SCAN+rVV10 relaxation of a molecule in our DFT code, with the learned potential PET-MAD choosing the steps, 3 runs (1 to 2 atoms): 15 to 53 s each on 8 vCPUs (AMD EPYC, Intel Xeon).", "r²SCAN+rVV10 single point of a molecule in our DFT code, with a search for lower electronic states, 3 runs (1 to 2 atoms): 22 to 44 s each on 8 vCPUs (AMD EPYC, AMD EPYC 9755).", "rev-vdW-DF2 single point of a molecule in our DFT code, with a search for lower electronic states, 3 runs (1 to 2 atoms): 17 to 23 s each on 8 vCPUs (AMD EPYC, Intel Xeon).", "RPBE single point of a molecule in our DFT code, with a search for lower electronic states, 3 runs (1 to 2 atoms): 6 to 16 s each on 8 vCPUs (AMD EPYC, AMD EPYC 9755, Intel Xeon).", "HSE06-D3(BJ) single point of a molecule in our DFT code, with a search for lower electronic states, 3 runs (1 to 2 atoms): 11 to 17 s each on 8 vCPUs (AMD EPYC, AMD EPYC 9755, Intel Xeon).", "ωB97M-V single point of a molecule in our DFT code, with a search for lower electronic states, 3 runs (1 to 2 atoms): 34 to 64 s each on 8 vCPUs (AMD EPYC, AMD EPYC 9755, Intel Xeon).", "rev-vdW-DF2 single point in our DFT code, with a search for lower electronic states, 3 runs (143 to 144 atoms): 85 to 245 s each on 16 vCPUs (Intel Xeon).", "RPBE single point in our DFT code, with a search for lower electronic states, 3 runs (143 to 144 atoms): 45 to 123 s each on 16 vCPUs (AMD EPYC, Intel Xeon).", "HSE06-D3(BJ) single point in our DFT code, with a search for lower electronic states, 3 runs (143 to 144 atoms): 19 s each on one H100.", "ωB97M-V single point in our DFT code, with a search for lower electronic states, 3 runs (143 to 144 atoms): 37 to 39 s each on one H100.", "r²SCAN+rVV10 force constants by finite differences in our DFT code, 7 runs (143 to 145 atoms): 296 to 1,707 s each on 16 vCPUs (AMD EPYC, AMD EPYC 9755, Intel Xeon).", "r²SCAN+rVV10 force constants by finite differences in our DFT code, 3 runs (1 to 2 atoms): 35 to 46 s each on 8 vCPUs (AMD EPYC, AMD EPYC 9755, Intel Xeon).", "r²SCAN+rVV10 search for saddles and their ends in our DFT code, with the learned potential PET-MAD choosing the steps (145 atoms): 2,736 s on 16 vCPUs (Intel Xeon).", "rev-vdW-DF2 single points on 4 structures in our DFT code, with a search for lower electronic states (145 atoms): 280 s on 16 vCPUs (AMD EPYC).", "RPBE single points on 4 structures in our DFT code, with a search for lower electronic states (145 atoms): 519 s on 16 vCPUs (AMD EPYC 9755).", "HSE06-D3(BJ) single points on 4 structures in our DFT code, with a search for lower electronic states (145 atoms): 73 s on one H100.", "ωB97M-V single points on 4 structures in our DFT code, with a search for lower electronic states (145 atoms): 177 s on one H100.", "single points of a molecule or a capped cluster in HSE06-D3(BJ), ωB97M-V, r²SCAN+rVV10, in a triple-zeta basis, in our DFT code, 7 runs (1 to 15 atoms): 3 to 19 s each on 8 vCPUs (AMD EPYC, Intel Xeon).", "CCSD(T) of a molecule or a capped cluster in a triple-zeta basis, with MP2 in a quadruple-zeta one, in our DFT code, 7 runs (1 to 15 atoms): 2 to 271 s each on 8 vCPUs (AMD EPYC, Intel Xeon)."]}